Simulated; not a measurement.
{"formula": "BaCu2SnS4", "space_group": "P3_121", "property": "point defect", "of": {"defect": "K on Ba's site"}, "method": {"name": "r²SCAN supercell at one k-point, searched from several starting structures in PBEsol, corrected for its size, and set against HSE06's band edges", "program": "VASP 6.6.1, with our DFT code for the band edges and the permittivity, and pydefect 0.10.1 for the correction", "known_error": "Twenty-four acceptors' levels were 0.26 eV from measured ones on average, and mostly too deep; formation energies were 0.5 eV off for Schottky and Frenkel pairs, nearly all in halides, and a like calculation of neutral oxygen vacancies was 0.8 eV off."}, "notes": ["Charges from +1 to −1 were calculated, in a supercell of 72 atoms whose images lie 11.1 Å apart. There, at one mean-value k-point, away from Γ, VASP relaxed eight defect structures with PBEsol, and then, with r²SCAN, the best at each charge that the defect held. A relaxation stops, often at its first step in the second functional, once it is predicted to gain under 4 meV more in the first or 8 meV in the second, and that gain is counted. One that runs out of steps may have up to 50 meV left. The size correction (after Kumagai and Oba) uses a static permittivity of 11.2 to 11.8 by axis.", "Only the nearest neighbours are listed, so longer bonds may be left out.", "The remaining notes are on the crystal's structure and ground state.", "r²SCAN puts Cu's and Ag's filled d levels too high, so such a compound's gap is typically 0.6 to 1.1 eV too narrow, and can close."], "structure": {"cell": {"a": 6.389, "c": 15.718}, "sites": [["Ba", "3a", 0.4261, 0, "1/3"], ["Cu", "6c", 0.0635, 0.4321, 0.4214], ["Sn", "3b", 0.2945, 0, "5/6"], ["S", "6c", 0.0601, 0.5582, 0.0469], ["S", "6c", 0.1124, 0.7653, 0.502]], "relaxed_in": "r²SCAN", "starting_structure": "a calculated one from the Materials Project"}, "values": {"host_band_gap_eV": 1.6, "stable_charges": [0, -1], "transition_levels": [{"charges": "0/-1", "above_valence_band_eV": 0.07, "below_conduction_band_eV": 1.53, "kind": "shallow acceptor"}], "formation_energy_with_fermi_level_at_valence_band_top_eV": {"0": 0.88, "-1": 0.95}, "formation_energy_with_fermi_level_in_mid_gap_eV": 0.15, "growth_for_these_energies": {"favours_the_defect": "most", "chemical_potentials_from_elements_at_0_K_eV": {"K": -2.11, "Ba": -4.48}, "in_equilibrium_with": ["solid Ba₂SnS₄ from the Materials Project", "solid Cu₃SnS₄ from Alexandria", "solid KCu₂S₂ from the Materials Project", "solid K₂SnS₃ from the Materials Project"]}}, "ground_state": {"method": "r²SCAN", "program": "our DFT code", "energy_above_hull_meV_per_atom": 0, "magnetic_order": "none"}, "notes_on_the_results": {"notes": ["Aligned by the mean electrostatic potential, HSE06's valence-band top lies 0.64 eV below r²SCAN's, and its conduction-band bottom 0.19 eV above r²SCAN's, whose gap is 0.77 eV with the supercell's settings. These values leave out spin–orbit coupling, which narrows the ground state's gap by 0.02 eV. Unless it is said below, a deep level stays put while those edges move, so its depth changes by that edge's shift.", "The level (0/−1) is shallow: no deeper state of its hole was found by a search that began in PBEsol, and a hydrogen-like model with a calculated band mass of 0.7 free-electron masses binds it by roughly 0.07 eV.", "At a charge of −1, it has 8 S at 3.18 to 3.37 Å and 6 Cu at 3.43 to 3.90 Å, where Ba had 8 S at 3.21 to 3.32 Å and 6 Cu at 3.47 to 3.87 Å.", "With the Fermi level less than 0.65 eV below the conduction-band bottom its energy is below zero, so it would form until it had pushed the Fermi level back."]}, "run_times": {"this_property": ["Our DFT code, HSE06 single point with band energies (24 atoms, 36 k-points, bands at 1 k-point): 5.0 min on 16 vCPUs (AMD EPYC).", "Our DFT code, r²SCAN single point with band energies (24 atoms, 50 k-points, bands at 4 k-points): 34 s on 4 vCPUs (AMD EPYC).", "Our DFT code, r²SCAN DFPT Γ-point phonons, permittivity and Born charges with their ground state (24 atoms, 72 k-points, further k-points of its own for the field's response): 6.9 min on 16 vCPUs (Intel Xeon 6975P-C).", "pydefect, finite-size charge corrections, 7 runs: 2 to 3 s each on 4 vCPUs (AMD EPYC), summing to 17 s.", "Its runs, timed or not, include those on the perfect crystal, and any on an element, but not those behind its hull of competing phases."]}}